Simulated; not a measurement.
{"formula": "In2AlAs3", "space_group": "I-4m2", "property": "point defect", "of": {"defect": "Al vacancy"}, "method": {"name": "HSE06 supercell at one k-point, with the atoms held where r²SCAN+rVV10 left them after a search in PBEsol, and corrected for its size", "program": "VASP 6.6.1, with our DFT code for the band gap and the permittivities, and pydefect 0.10.1 for the correction"}, "notes": ["Charges from +1 to −3 were calculated, in a supercell of 54 atoms whose images lie 12.6 Å apart. There, at one mean-value k-point, away from Γ, VASP relaxed 25 defect structures with PBEsol, and then, with r²SCAN+rVV10, the best at each charge that the defect held. A relaxation stops, often at its first step in the second functional, once it is predicted to gain under 4 meV more in the first or 8 meV in the second, and that gain is counted. One that runs out of steps may have up to 50 meV left. The size correction (after Kumagai and Oba) uses a static permittivity of 12.9 to 13.2 by axis."], "caution": "Some of these results are doubtful; see the notes after them.", "structure": {"cell": {"a": 4.196, "c": 17.837}, "sites": [["In", "4e", 0, 0, 0.3374], ["Al", "2a", 0, 0, 0], ["As", "2c", 0, 0.5, 0.25], ["As", "4f", 0, 0.5, 0.5742]], "relaxed_in": "r²SCAN+rVV10", "starting_structure": "a calculated one, made by putting other elements into a structure from the Materials Project or the Crystallography Open Database and relaxing it with the learned potential PET-OMat"}, "values": {"host_band_gap_eV": 1.12}, "ground_state": {"method": "r²SCAN+rVV10", "program": "our DFT code", "energy_above_hull_meV_per_atom": 13, "magnetic_order": "none"}, "notes_on_the_results": {"notes": ["VASP then ran HSE06 on five of the defect's structures and on the perfect cell, with the atoms held. Those are the states that were stable in r²SCAN or might become so, and the hybrid hasn't tested any other charge. The valence-band top is the perfect cell's highest level, moved by r²SCAN's step from its k-point to the true top, and the gap of 1.1 eV is HSE06's by our DFT code.", "As the Fermi level rises through the gap, the defect's charge goes from +1 to −2, then −3. (+1/−2) lies 0.76 eV above the valence-band top and 0.36 eV below the conduction-band bottom. It takes more than one electron at once (negative U), and there the charge 0 lies 0.33 eV higher and −1 lies 0.17 eV higher. (−2/−3) lies 0.98 eV above the valence-band top and 0.14 eV below the conduction-band bottom.", "Counting from the valence-band top, the study from r²SCAN+rVV10's energies, in the same gap, has (+1/−2) at 0.66 eV; (−2/−3) at 0.78 eV.", "At a charge of −3, its 4 nearest As (at first 2.48 Å away) move by 0.1 to 0.4 Å inwards. At a charge of −2, with one unpaired electron and 62% of the atoms' spin on two As, its 4 nearest As (at first 2.48 Å away) move by 0.1 to 0.4 Å inwards. At a charge of +1, one As atom nearby moves 2.3 Å, into the empty site, and then has 3 As at 2.49 to 2.55 Å.", "At a charge of −1 or above, the vacancy's holes can bond the anions around it in many ways. So further starting structures brought those anions together, or moved one towards the empty site. The most promising new structures, if any, were also relaxed in r²SCAN+rVV10, and count where it finds them clearly lower. A still lower one isn't ruled out. That near the conduction-band bottom, and at so high a charge, (−2/−3) may not lie in the gap at all, given the error of the correction for the cell's size.", "At a charge of +1 it has in effect become As on Al's site beside a vacancy of As. No barrier to that change was calculated, so a plain vacancy may persist, with other levels. Only the nearest neighbours are listed, so longer bonds may be left out.", "The remaining notes are on the crystal's structure and ground state.", "At its size, the gap in r²SCAN+rVV10 is typically 20 to 40% too narrow, by our tests, and can be under half the real one."], "on_the_method": {"known_error": "This sort of defect wasn't checked systematically, but donors' levels deeper than 0.1 eV were 0.3 eV from measured ones on average, and anion vacancies' 0.5 eV."}}, "run_times": {"this_property": ["Our DFT code, r²SCAN single point, 2 runs (6 atoms): 9 s (243 k-points) and 10 s (64 k-points) on 4 vCPUs (AMD EPYC).", "Our DFT code, r²SCAN single point with band energies, 2 runs (6 atoms, 144 k-points): 7 s (bands at 3 k-points) and 16 s (bands at 87 k-points) on 4 vCPUs (AMD EPYC).", "Our DFT code, HSE06 single point (6 atoms, 147 k-points): 22 s on 16 vCPUs (AMD EPYC 9R45).", "Our DFT code, r²SCAN single point with band energies (6 atoms, 147 k-points, bands at 4 k-points): 6 s on 4 vCPUs (AMD EPYC 9R45).", "Our DFT code, r²SCAN DFPT Γ-point phonons, permittivity and Born charges with their ground state (6 atoms, 144 k-points, 576-point k-mesh for the density and further k-points of its own for the field's response): 3.1 min on 4 vCPUs (Intel Xeon 6975P-C).", "pydefect, finite-size charge corrections, 31 runs: 2 to 4 s each on 4 vCPUs, summing to 80 s.", "Its runs, timed or not, include those on the perfect crystal, and the semilocal search for the defect's structures."]}}